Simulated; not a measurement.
{"formula": "La(CO3)F", "space_group": "P-62m", "property": "second-order optical susceptibility", "method": {"name": "r²SCAN perturbation theory to third order, for the electrons at low frequency with the ions held", "program": "The DFT code, with our own scripts for the figures over directions", "known_error": "In our tests on 17 crystals with gaps over 1.5 eV in r²SCAN, a main entry was typically 15% from the one measured with infrared light and at worst 3 times it, in NaNO₂, and small entries were far rougher."}, "notes": ["The response has local fields but no excitons, and keeps r²SCAN's own gap, which is about 4.9 eV on its k-mesh, though a mesh can miss the band edges.", "d is half of χ⁽²⁾, in Voigt's notation with x along a and z along c. Symmetry, and Kleinman's at low frequency, gives the entries that aren't listed, and all change sign in the inverted crystal.", "A powder's d is Kurtz and Perry's root mean square over orientations, which ignores phase matching. The largest d is a size, without its sign.", "Miller's ratio is the powder's d over the cube of the mean linear susceptibility.", "The remaining notes are on the crystal's structure and ground state.", "The gap in r²SCAN is typically 20 to 30% too narrow, by our tests."], "structure": {"cell": {"a": 7.254, "c": 4.922}, "sites": [["La", "3f", 0.3271, 0, 0], ["C", "3g", 0.6015, 0, 0.5], ["O", "3g", 0.4231, 0, 0.5], ["O", "6i", 0.6853, 0, 0.2715], ["F", "1a", 0, 0, 0], ["F", "2c", "1/3", "2/3", 0]], "relaxed_in": "r²SCAN", "starting_structure": "a calculated one from the Materials Project"}, "values": {"powder_d_pm_per_V": 0.62, "largest_d_with_pump_and_harmonic_polarised_alike_pm_per_V": 0.89, "light_polarised_for_that_d": "along a", "d_pm_per_V": {"d11": 0.89}, "refractive_indices_for_light_polarised": {"across c": 1.72, "along c": 1.843}, "miller_ratio_pm_per_V": 0.066}, "ground_state": {"method": "r²SCAN", "program": "dft", "energy_above_hull_meV_per_atom": 0, "magnetic_order": "none"}, "run_times": {"this_property": ["r²SCAN DFPT Raman tensors and χ⁽²⁾ with their ground state (18 atoms, 36 k-points, further k-points of its own for the field's response): 49 s on 16 vCPUs (AMD EPYC)."]}}